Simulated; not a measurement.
{"material": "Ag(111) on W₂C(101) (ζ-Fe₂N structure)", "family": "metal films on conducting carbides and nitrides", "design": {"metal": "Ag(111)", "substrate": "W2C(101)"}, "interface": "Ag(111) on W₂C(101) (ζ-Fe₂N structure)", "metal_structure": "fcc", "model": "A clean film on a clean face, at 0 K. It is strained to a common cell with at least six of its atoms to a layer, and never to a smaller one or a multiple of that, even where the two lattices match, so it usually meets the face at many different sites. The work of adhesion is the work to part them, or twice the metal's surface energy if that is less. The contact angle follows from it by the Young–Dupré equation.", "method": "r²SCAN+rVV10 with PAW at 450 eV, in the DFT code. The learned potential PET-MAD searched for the face's reconstruction and the film's placing, and DFT relaxed the lowest that it found, with the ceramic's lower half held and the film's outer layers rigid. There is no dipole correction. Each material's crystal and surface energy, and an insulator's band edges, were calculated once beforehand, and aren't among this design's timed runs.", "check_against_measurements": {"summary": "The work of adhesion was compared with published wetting, mostly read at second hand (Samsonov 1980, Xiao 1996, Nicholas 1998, Frage 2002, and others). Nearly all is of liquid drops, whose works were divided by 0.78, the median ratio of the liquids' measured tensions to the calculated surface energies. Only six pairs on these crystals were scored, too few for a verdict. Changes between Ag, Cu, Co and Ni on TiN were 0.89 J/m² off, against 1.68 for predicting none. The one change of substrate was 2.7 J/m² off, against a single doubtful angle for Co on ZrN, so the least change is supported only for a change of metal. On TiN and TiC, Ag, Cu, Co and Sn came out 0.5 to 1.2 J/m² too high. Pairs that reacted in the laboratory or were disputed were left out, though some are allowed here, such as Co on TiC. The angle was not scored, and the height is unchecked. Those six are all on the rock salt structure. Two that were found later, Cu on Mo₂C and Ag on Ti₂SnC, were missed by 0.1 and 0.2 J/m². The second was calculated to wet fully, so its value is just twice silver's surface energy. The other structures are unchecked, as are films of Sb, Bi and compounds.", "properties": {"work of adhesion": {"bar": "missed, with an error in a change of 1.30 J/m² where at most 0.45 was allowed, on 4 independent changes where 8 were needed", "least_change_taken_as_resolved": "1.5 J/m²"}}}, "work_of_adhesion_J_per_m2": 2.48, "work_to_part_J_per_m2": 2.58, "work_to_part_before_sides_relax_J_per_m2": 3.0, "work_to_part_by_PET_MAD_J_per_m2": 2.0, "contact_angle_degrees": 0, "metal_surface_energy_J_per_m2": 1.24, "ceramic_surface_energy_mean_of_both_faces_J_per_m2": 3.32, "first_layer_above_highest_ceramic_atom_angstrom": 2.07, "first_layer_to_nearest_ceramic_atom": {"Ag–W": {"least_angstrom": 2.68, "mean_angstrom": 2.91}, "Ag–C": {"least_angstrom": 2.29, "mean_angstrom": 2.93}}, "in_the_top_angstrom_of_a_cell_of_the_bare_face": "2 C and 4 W", "area_angstrom2": 85.1, "film_principal_strains": [0.0522, -0.0634], "angle_as_laid_between_film_shortest_in_plane_bond_and_face_shortest_repeat_degrees": 0.0, "k_mesh": [4, 2, 1], "crystals": ["W₂C is indexed in Pbcn, with a = 4.710 Å, b = 6.064 Å, c = 5.195 Å, as DFT relaxed it. It started from the Materials Project's entry mp-2034, which PET-MAD relaxed first."], "structure_relaxed_by_PET_MAD": {"cell_angstrom": [[0.0, 6.064, 0.0], [-14.025, 0.0, 0.0], [0.0, 0.0, 29.611]], "elements": ["W", "W", "W", "W", "C", "C", "C", "C", "W", "W", "W", "W", "W", "W", "W", "W", "C", "C", "C", "C", "W", "W", "W", "W", "W", "W", "W", "W", "C", "C", "C", "C", "W", "W", "W", "W", "W", "W", "W", "W", "C", "C", "C", "C", "W", "W", "W", "W", "W", "W", "W", "W", "C", "C", "C", "C", "W", "W", "W", "W", "W", "W", "W", "W", "C", "C", "C", "C", "W", "W", "W", "W", "Ag", "Ag", "Ag", "Ag", "Ag", "Ag", "Ag", "Ag", "Ag", "Ag", "Ag", "Ag", "Ag", "Ag", "Ag", "Ag", "Ag", "Ag", "Ag", "Ag", "Ag", "Ag", "Ag", "Ag", "Ag", "Ag", "Ag", "Ag", "Ag", "Ag", "Ag", "Ag", "Ag", "Ag", "Ag", "Ag", "Ag", "Ag", "Ag", "Ag", "Ag", "Ag", "Ag", "Ag", "Ag", "Ag", "Ag", "Ag"], "positions_angstrom": [[-6.372, 2.267, 5.741], [-13.385, 2.267, 5.741], [-6.339, 5.299, 5.764], [-13.352, 5.299, 5.764], [-1.356, 5.298, 5.712], [-8.369, 5.298, 5.712], [-4.879, 3.778, 5.5], [-11.891, 3.778, 5.5], [-3.344, 5.158, 6.175], [-10.357, 5.158, 6.175], [-3.362, 2.391, 6.168], [-10.374, 2.391, 6.168], [-1.201, 3.766, 7.194], [-8.213, 3.766, 7.194], [-1.197, 0.742, 7.227], [-8.21, 0.742, 7.227], [-3.292, 0.749, 7.456], [-10.305, 0.749, 7.456], [-8.389, 2.243, 5.686], [-1.377, 2.243, 5.686], [-5.376, 0.762, 7.699], [-12.389, 0.762, 7.699], [-5.358, 3.75, 7.8], [-12.371, 3.75, 7.8], [-3.115, 2.262, 8.934], [-10.128, 2.262, 8.934], [-3.112, 5.309, 8.939], [-10.125, 5.309, 8.939], [-1.658, 3.768, 9.224], [-8.67, 3.768, 9.224], [-5.175, 5.33, 9.216], [-12.188, 5.33, 9.216], [-0.227, 5.319, 9.477], [-7.24, 5.319, 9.477], [-0.185, 2.287, 9.523], [-7.198, 2.287, 9.523], [-5.063, 3.763, 10.673], [-12.069, 3.76, 10.655], [-4.993, 0.726, 10.739], [-12.006, 0.728, 10.725], [-0.089, 0.736, 10.938], [-7.094, 0.734, 10.954], [-3.607, 2.292, 11.037], [-10.605, 2.29, 11.014], [-2.184, 0.753, 11.256], [-9.184, 0.746, 11.252], [-2.131, 3.778, 11.281], [-9.129, 3.773, 11.285], [-6.99, 2.276, 12.397], [-14.006, 2.271, 12.381], [-6.937, 5.344, 12.497], [-13.955, 5.328, 12.452], [-2.015, 5.314, 12.759], [-9.02, 5.309, 12.763], [-5.53, 3.778, 12.745], [-12.544, 3.765, 12.708], [-4.098, 5.331, 12.962], [-11.104, 5.302, 12.931], [-4.028, 2.339, 13.127], [-11.047, 2.321, 13.081], [-1.774, 3.668, 14.058], [-8.819, 3.651, 14.062], [-1.925, 0.848, 14.11], [-8.948, 0.866, 14.097], [-0.393, 2.182, 14.613], [-7.426, 2.182, 14.657], [-3.952, 0.725, 14.494], [-11.001, 0.716, 14.446], [-5.965, 0.674, 14.618], [-13.019, 0.617, 14.575], [-6.148, 3.786, 14.703], [-13.131, 3.791, 14.669], [-12.737, 3.813, 17.346], [-12.78, 6.78, 17.296], [-15.072, 5.277, 16.441], [-17.607, 3.756, 16.269], [-15.174, 8.381, 16.862], [-17.5, 6.746, 16.733], [-19.871, 5.252, 17.129], [-22.338, 3.815, 16.948], [-19.858, 8.326, 17.158], [-22.284, 6.72, 16.884], [-10.622, 5.196, 16.102], [-10.644, 8.384, 16.195], [-10.32, 3.761, 18.987], [-10.325, 6.804, 18.843], [-12.592, 5.311, 19.59], [-14.961, 3.803, 19.282], [-12.622, 8.297, 19.56], [-15.013, 6.766, 19.23], [-17.331, 5.232, 19.108], [-19.668, 3.762, 19.481], [-17.307, 8.356, 19.075], [-19.622, 6.793, 19.458], [-22.025, 5.3, 19.388], [-22.022, 8.289, 19.345], [-8.556, 3.766, 21.758], [-8.556, 6.798, 21.758], [-10.893, 5.282, 21.758], [-13.231, 3.766, 21.758], [-10.893, 8.314, 21.758], [-13.231, 6.798, 21.758], [-15.568, 5.282, 21.758], [-17.906, 3.766, 21.758], [-15.568, 8.314, 21.758], [-17.906, 6.798, 21.758], [-20.243, 5.282, 21.758], [-20.243, 8.314, 21.758], [-11.672, 3.766, 24.111], [-11.672, 6.798, 24.111], [-14.01, 5.282, 24.111], [-16.347, 3.766, 24.111], [-14.01, 8.314, 24.111], [-16.347, 6.798, 24.111], [-18.685, 5.282, 24.111], [-21.022, 3.766, 24.111], [-18.685, 8.314, 24.111], [-21.022, 6.798, 24.111], [-9.335, 5.282, 24.111], [-9.335, 8.314, 24.111]]}, "structure_relaxed_by_DFT": {"cell_angstrom": [[0.0, 6.064, 0.0], [-14.025, 0.0, 0.0], [0.0, 0.0, 29.611]], "elements": ["W", "W", "W", "W", "C", "C", "C", "C", "W", "W", "W", "W", "W", "W", "W", "W", "C", "C", "C", "C", "W", "W", "W", "W", "W", "W", "W", "W", "C", "C", "C", "C", "W", "W", "W", "W", "W", "W", "W", "W", "C", "C", "C", "C", "W", "W", "W", "W", "W", "W", "W", "W", "C", "C", "C", "C", "W", "W", "W", "W", "W", "W", "W", "W", "C", "C", "C", "C", "W", "W", "W", "W", "Ag", "Ag", "Ag", "Ag", "Ag", "Ag", "Ag", "Ag", "Ag", "Ag", "Ag", "Ag", "Ag", "Ag", "Ag", "Ag", "Ag", "Ag", "Ag", "Ag", "Ag", "Ag", "Ag", "Ag", "Ag", "Ag", "Ag", "Ag", "Ag", "Ag", "Ag", "Ag", "Ag", "Ag", "Ag", "Ag", "Ag", "Ag", "Ag", "Ag", "Ag", "Ag", "Ag", "Ag", "Ag", "Ag", "Ag", "Ag"], "positions_angstrom": [[-6.372, 2.267, 5.741], [-13.385, 2.267, 5.741], [-6.339, 5.299, 5.764], [-13.352, 5.299, 5.764], [-1.356, 5.298, 5.712], [-8.369, 5.298, 5.712], [-4.879, 3.778, 5.5], [-11.891, 3.778, 5.5], [-3.344, 5.158, 6.175], [-10.357, 5.158, 6.175], [-3.362, 2.391, 6.168], [-10.374, 2.391, 6.168], [-1.201, 3.766, 7.194], [-8.213, 3.766, 7.194], [-1.197, 0.742, 7.227], [-8.21, 0.742, 7.227], [-3.292, 0.749, 7.456], [-10.305, 0.749, 7.456], [-8.389, 2.243, 5.686], [-1.377, 2.243, 5.686], [-5.376, 0.762, 7.699], [-12.389, 0.762, 7.699], [-5.358, 3.75, 7.8], [-12.371, 3.75, 7.8], [-3.115, 2.262, 8.934], [-10.128, 2.262, 8.934], [-3.112, 5.309, 8.939], [-10.125, 5.309, 8.939], [-1.658, 3.768, 9.224], [-8.67, 3.768, 9.224], [-5.175, 5.33, 9.216], [-12.188, 5.33, 9.216], [-0.227, 5.319, 9.477], [-7.24, 5.319, 9.477], [-0.185, 2.287, 9.523], [-7.198, 2.287, 9.523], [-5.04, 3.76, 10.661], [-12.051, 3.754, 10.646], [-4.991, 0.728, 10.734], [-12.005, 0.732, 10.72], [-0.078, 0.742, 10.94], [-7.086, 0.739, 10.953], [-3.592, 2.284, 11.055], [-10.593, 2.284, 11.029], [-2.166, 0.747, 11.234], [-9.172, 0.739, 11.226], [-2.15, 3.799, 11.278], [-9.144, 3.794, 11.281], [-7.012, 2.307, 12.378], [-14.019, 2.3, 12.364], [-6.952, 5.361, 12.491], [-13.968, 5.351, 12.46], [-2.017, 5.343, 12.75], [-9.022, 5.338, 12.749], [-5.543, 3.804, 12.687], [-12.561, 3.797, 12.661], [-4.106, 5.37, 12.948], [-11.108, 5.344, 12.931], [-4.038, 2.376, 13.129], [-11.051, 2.371, 13.084], [-1.803, 3.674, 14.027], [-8.834, 3.663, 14.034], [-1.931, 0.846, 14.128], [-8.933, 0.876, 14.093], [-0.406, 2.203, 14.612], [-7.422, 2.207, 14.658], [-3.922, 0.718, 14.521], [-10.952, 0.741, 14.468], [-5.936, 0.71, 14.566], [-12.972, 0.704, 14.491], [-6.086, 3.739, 14.649], [-13.114, 3.754, 14.615], [-12.703, 3.787, 17.267], [-12.735, 6.751, 17.2], [-15.012, 5.268, 16.353], [-17.539, 3.761, 16.308], [-15.125, 8.364, 16.829], [-17.425, 6.749, 16.749], [-19.832, 5.27, 17.0], [-22.254, 3.81, 16.883], [-19.805, 8.296, 17.073], [-22.262, 6.698, 16.849], [-10.578, 5.134, 16.014], [-10.567, 8.371, 16.202], [-10.288, 3.747, 18.902], [-10.29, 6.789, 18.846], [-12.568, 5.298, 19.481], [-14.928, 3.796, 19.192], [-12.6, 8.277, 19.45], [-14.982, 6.745, 19.14], [-17.3, 5.22, 19.101], [-19.645, 3.761, 19.343], [-17.274, 8.348, 19.087], [-19.596, 6.774, 19.342], [-21.994, 5.281, 19.31], [-21.982, 8.285, 19.251], [-8.536, 3.758, 21.638], [-8.536, 6.79, 21.638], [-10.874, 5.274, 21.638], [-13.211, 3.758, 21.638], [-10.874, 8.306, 21.638], [-13.211, 6.79, 21.638], [-15.549, 5.274, 21.638], [-17.886, 3.758, 21.638], [-15.549, 8.306, 21.638], [-17.886, 6.79, 21.638], [-20.224, 5.274, 21.638], [-20.224, 8.306, 21.638], [-11.653, 3.758, 23.99], [-11.653, 6.79, 23.99], [-13.99, 5.274, 23.99], [-16.328, 3.758, 23.99], [-13.99, 8.306, 23.99], [-16.328, 6.79, 23.99], [-18.665, 5.274, 23.99], [-21.003, 3.758, 23.99], [-18.665, 8.306, 23.99], [-21.003, 6.79, 23.99], [-9.315, 5.274, 23.99], [-9.315, 8.306, 23.99]]}, "work_of_adhesion_is_capped": "The calculated work to part is larger than the metal's own work of cohesion, so the work of adhesion is the latter. The work to part is the interface's, and a margin of under about 0.1 J/m² doesn't settle which would break first.", "run_times": ["search of a film's placings with PET-MAD (120 atoms): 84 s on 16 vCPUs (AMD EPYC).", "r²SCAN+rVV10 relaxation of a slab, 5 runs (48 to 120 atoms): 51 to 997 s each on 16 vCPUs (AMD EPYC, Intel Xeon)."]}